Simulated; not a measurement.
{"what": "Modifying a surface, as before an etch: H replaced by F, on Si(110), with one H on each top Si atom", "coverage": "12 exchanges in the cell, which is 9.6 per nm², or 2 for each (1×1) cell of the unreconstructed face", "series": "The coverage changes, through 1, 3, 6, 9 and 12 in the cell.", "method": "Plane-wave PAW DFT in our DFT code, with a smooth cutoff centred on 570 eV, a Γ-centred 3×3 mesh, a dipole correction, and Gaussian smearing of 0.02 eV, extrapolated to zero. Slabs and gases were relaxed in r²SCAN+rVV10. RPBE, rev-vdW-DF2 and HSE06 are single points on the r²SCAN+rVV10 structures and lattice, and of those only rev-vdW-DF2 has dispersion. The cell keeps the untreated lattice, so a modified layer can be strained. Energies have no zero-point, thermal or spin–orbit terms, and none is a barrier. Each slab's energy had a search for lower electronic states, spin-polarised ones included (a lighter one in HSE06). Each gas is the lowest of a few shapes, in each functional's own lowest spin, which needn't be the measured ground state.", "starting_surface": "H₂₄Si₆₀, over 125.4 Å². The slab was cut from the bulk crystal, with 5 atomic layers and an H-capped back. The lowest layer and its H are held.", "search": "Basin hopping with short anneals, on the learned potentials PET-MAD-XS and PET-MAD-S (1.6), which have no spin, tried 20,108 structures, with the added atoms on the surface, in its bonds and beneath it. The lowest structures on like materials and with other added elements were also tried here, first on a learned potential. The surface's own atoms could move, but none was added or lost beyond the exchange, which fixes only the net composition. A structure didn't count if a molecule had come off (but for a hydride that hydrogen bonds hold), if two like added atoms had bonded, if one lay among the held atoms, or if it stood over 6 Å above the starting top. DFT calculated 16 of them and relaxed 2, with PET-MAD-S choosing the optimiser's steps. The lowest in this cell needn't be the real surface's form, nor one that it can reach.", "known_errors": "This kind's check against measurements passed for structures, and missed for energies and levels. In r²SCAN+rVV10, 25 bond lengths of adatoms on metals, Si and Ge were off by a mean 1.3% (0.03 Å), and the commonest site was right in all 30 layers, though for I on Ni(100) the lowest structure was a rebuilt one, and not the measured overlayer. It overbound H, O, Cl and I on metals by a mean 12% of the bond to the free atom (0.41 eV in 14 cases, against a mark of 8%), and by 28% in the four with a halogen. On those 14, rev-vdW-DF2 erred by 12% and RPBE by 5%. They take the lowest calculated coverage, which can be below the measured one. In r²SCAN+rVV10, eight changes of a work function, ionisation energy or electron affinity were off by a mean 38% (0.51 eV, against a mark of 25%), and 11 of 12 measured signs were right. The largest error was 87% (2.6 eV), for O on diamond, where the search found a rebuilt layer that the real surface needn't have. No binding energy was checked on a semiconductor. Against nine measured enthalpies of reactions among main-group gases, the bare electronic energies were off by a mean 2% (0.16 eV) in r²SCAN+rVV10, 8% in RPBE, 5% in rev-vdW-DF2 and 2% in HSE06. Against four of tungsten's fluorides, which also lack spin–orbit coupling, r²SCAN+rVV10 overbound by a mean 7% (0.9 eV). Removal energies haven't been checked against measurements, and aren't etch rates. They can jump by several eV between coverages, with how well the hole heals. Of about 1,600 whose remaining atoms another calculation also reached, a fifth were over 10% lower with the rest in its lowest known form. RPBE's removal energies can be far below the others'. In one test each on Si, TiN and HfO₂, relaxing the slabs in RPBE at its own volume raised them by 1, 5 and 19% (up to 0.65 eV), which closed under a fifth of that difference. A second search, twice as hard and from another seed, ended over 0.05 eV a cell above or below the first in 3 of 78 plain overlayers, and in 33 of 76 rebuilt layers. Those 33 differed by a median 3% of the mean reaction energy (0.04 eV), and four by over 10%. On the same structures and one k-point, VASP differed from our DFT code by a mean 0.7% in both 173 reaction energies (0.01 eV) and 100 removal energies (0.03 eV).", "lowest_structure_in_r²SCAN+rVV10": "The added atoms lie on the surface, and break none of its back bonds.", "reaction_energies_eV (negative is downhill)": [{"reaction": "H(surface) + HF(g) → F(surface) + H₂(g)", "mean_from_the_starting_surface": {"r²SCAN+rVV10": -0.96, "RPBE": -0.76, "rev-vdW-DF2": -0.91, "HSE06": -0.74}, "methods_on_its_sign": "they agree", "mean_from_9_to_12_in_the_cell": {"r²SCAN+rVV10": -0.89, "RPBE": -0.67, "rev-vdW-DF2": -0.83, "HSE06": -0.66}}, {"reaction": "H(surface) + 1/2 F₂(g) → F(surface) + 1/2 H₂(g)", "mean_from_the_starting_surface": {"r²SCAN+rVV10": -3.77, "RPBE": -3.46, "rev-vdW-DF2": -3.62, "HSE06": -3.65}, "methods_on_its_sign": "they agree"}], "taking_off_an_atom": {"about": "The energy to take one atom of the surface into the gas, alone or with ligands from within 5 Å. PET-MAD-S ranked up to 12 unlike atoms that have enough within that reach, mostly with only their own and the nearest others, and DFT relaxed what the easiest of those left behind. That had no further search, so each value is an upper bound on its reaction's energy in this cell. A lone atom was taken from a modified site. Bonds and moves are net changes, since a like atom can drop into the hole. Only these products were tried.", "from_this_surface": [{"leaves_as": "SiF(g)", "its_unpaired_electrons_in_r²SCAN+rVV10": 1, "energy_eV": {"r²SCAN+rVV10": 5.37, "RPBE": 4.32, "rev-vdW-DF2": 4.91, "HSE06": 5.06}, "methods_on_the_sign": "they agree", "bonds_cut": {"Si–Si": 3}, "net_bonds_gained_by_the_rest": {"Si–Si": 1}, "its_ligands": "It had 1 of its 1 ligand already.", "atoms_tried": 2, "largest_move_of_the_rest_Å": 1.8}, {"leaves_as": "SiF₂(g)", "its_unpaired_electrons_in_r²SCAN+rVV10": 0, "energy_eV": {"r²SCAN+rVV10": 3.64, "RPBE": 2.26, "rev-vdW-DF2": 2.93, "HSE06": 3.23}, "methods_on_the_sign": "they agree", "bonds_cut": {"Si–Si": 3, "Si–F": 1}, "net_bonds_gained_by_the_rest": {"Si–Si": 2}, "its_ligands": "It had 1 of its 2 ligands, and took 1 from other atoms.", "atoms_tried": 2, "largest_move_of_the_rest_Å": 1.28}, {"leaves_as": "SiF₄(g)", "its_unpaired_electrons_in_r²SCAN+rVV10": 0, "energy_eV": {"r²SCAN+rVV10": 3.0, "RPBE": 1.83, "rev-vdW-DF2": 2.65, "HSE06": 2.77}, "methods_on_the_sign": "they agree", "bonds_cut": {"Si–Si": 3, "Si–F": 3}, "net_bonds_gained_by_the_rest": {"Si–Si": 3}, "its_ligands": "It had 1 of its 4 ligands, and took 3 from other atoms.", "atoms_tried": 1, "largest_move_of_the_rest_Å": 0.97, "doubts": ["Some of these results are doubtful; see the notes after them."], "notes_on_the_results": {"doubts": ["It has little or no gap in r²SCAN+rVV10, and the mesh was chosen for a slab with one."]}}], "from_the_starting_surface": [{"leaves_as": "SiH(g)", "its_unpaired_electrons_in_r²SCAN+rVV10": 1, "energy_eV": {"r²SCAN+rVV10": 6.34, "RPBE": 5.36, "rev-vdW-DF2": 5.85, "HSE06": 6.21}, "methods_on_the_sign": "they agree", "bonds_cut": {"Si–Si": 3}, "net_bonds_gained_by_the_rest": {"Si–Si": 2}, "its_ligands": "It had 1 of its 1 ligand already.", "atoms_tried": 2, "largest_move_of_the_rest_Å": 1.29, "doubts": ["Some of these results are doubtful; see the notes after them."], "notes_on_the_results": {"doubts": ["It has little or no gap in r²SCAN+rVV10, and the mesh was chosen for a slab with one."]}}]}, "the_modified_layer": {"about": "All in r²SCAN+rVV10, as means over each group. For the surface's own atoms, two numbers are the values before and after the modification. Bonds are judged by distance. A back bond joins two of the starting surface's atoms, other than H and terminal groups, and counts as broken once it's 25% longer or another atom has gone into it. ICOHP (more negative for a stronger covalent bond, and not a bond energy) and the bond order ICOBI come from our DFT code's own, still provisional projection, and compare only between bonds of the same elements. Bader's charges are left out where their basins are in doubt. Löwdin's depend on the projection, and show only trends.", "added_atoms": [{"atoms": "12 F, bonded to 1 Si", "height_over_those_Å": 1.29, "Bader_charge_e": -0.86, "Löwdin_charge_e": -0.46, "F–Si": {"length_Å": 1.603, "ICOHP_eV": -8.11, "ICOBI": 0.66}}], "lowest_and_highest_added_atom_over_the_starting_top_Å": [0.09, 0.09], "mean_distance_to_the_nearest_like_added_atom_Å": {"F": 2.91}, "the_surface's_atoms": [{"atoms": "12 Si, bonded to 1 F of the added atoms", "rise_Å": 0.02, "Bader_charge_e": [0.67, 0.89], "change_of_Löwdin_charge_e": 0.5, "back_bonds_an_atom": {"before": 3.0, "kept": 3.0}, "kept_back_bonds": {"to": "Si", "length_Å": [2.346, 2.35], "ICOHP_eV": [-5.56, -5.75], "ICOBI": [0.951, 0.88]}}], "broken_back_bonds_in_the_cell": 0}, "levels_eV": {"about": "The edges are the highest filled and lowest empty levels on the mesh, from the vacuum over the top face. The whole slab's are often states of its untreated back, so the upper half's take only levels with a third or more of their weight above about the starting slab's middle, and can jump by 1 eV or more as a level crosses that share. They are a thin slab's, which may be surface states, and aren't the bulk's ionisation energy or electron affinity.", "edges": {"r²SCAN+rVV10": {"before": {"whole_slab": [-4.82, -3.59], "upper_half": [-4.82, -3.59]}, "after": {"whole_slab": [-6.45, -5.3], "upper_half": [-6.45, -5.3]}}, "HSE06": {"before": {"whole_slab": [-5.05, -3.4], "upper_half": [-5.05, -3.4]}, "after": {"whole_slab": [-6.83, -5.25], "upper_half": [-6.83, -5.25]}}}, "rise_of_the_vacuum_level_over_the_held_atoms'_potential": {"r²SCAN+rVV10": 1.73, "RPBE": 1.62, "rev-vdW-DF2": 1.68, "HSE06": 1.85}}, "other_structures": {"others_that_r²SCAN+rVV10_relaxed_to_within_0.01_to_0.2_eV_a_cell": 0, "some_with_other_sites_or_bonds (which needn't be the next lowest)": [{"r²SCAN+rVV10_energy_above_this_one_eV_a_cell": 0.31, "added_atoms": "12 F bonded to 1 Si. Broken bonds of the surface's own: 4. New ones: 4."}]}, "structure": {"about": "Relaxed in r²SCAN+rVV10, in Cartesian Å, and without its 48 deepest atoms.", "cell": [[11.531, 0.0, 0.0], [0.0, 10.872, 0.0], [0.0, 0.0, 30.0]], "added": ["F 7.69 0.95 12.18", "F 0.00 6.38 12.18", "F 3.84 6.38 12.18", "F 3.84 0.95 12.18", "F 0.00 0.95 12.18", "F 7.69 6.38 12.18", "F 1.92 8.56 12.18", "F 5.77 3.13 12.18", "F 9.61 3.13 12.18", "F 9.61 8.56 12.18", "F 5.77 8.56 12.18", "F 1.92 3.13 12.18"], "others": ["Si 5.77 4.08 10.89", "Si 1.92 9.52 10.89", "Si 9.61 4.08 10.89", "Si 9.61 9.52 10.89", "Si 5.77 9.52 10.89", "Si 1.92 4.08 10.89", "Si 7.69 10.86 10.89", "Si 3.85 5.43 10.89", "Si 0.00 5.43 10.89", "Si 3.85 10.86 10.89", "Si 7.69 5.43 10.89", "Si 0.00 10.86 10.89", "Si 3.84 6.79 8.97", "Si 7.69 1.35 8.97", "Si 0.00 6.79 8.97", "Si 3.84 1.35 8.96", "Si 7.69 6.79 8.96", "Si 0.00 1.35 8.96", "Si 1.92 8.16 8.96", "Si 5.77 2.72 8.96", "Si 9.61 2.72 8.96", "Si 5.77 8.16 8.96", "Si 9.61 8.16 8.96", "Si 1.92 2.72 8.96"]}, "run_times": ["r²SCAN+rVV10 relaxation of the starting surface in our DFT code, with other functionals' single points (84 atoms): 344 s on 16 vCPUs (AMD EPYC).", "r²SCAN+rVV10 relaxations of a gas in our DFT code, with other functionals' single points, 7 runs (2 to 5 atoms): 29 to 1,851 s each on 8 vCPUs (AMD EPYC).", "relaxations with the treatment undone, on the learned potential PET-MAD-S (1.6): 110 s on 16 vCPUs (AMD EPYC).", "r²SCAN+rVV10 relaxations of the surfaces that products leave behind, in our DFT code, with other functionals' single points, 3 runs (79 to 82 atoms): 886 to 6,448 s each on 16 vCPUs (AMD EPYC, Intel Xeon, Intel Xeon 6975P-C).", "HSE06 single points in our DFT code, from r²SCAN+rVV10's states, 2 runs (84 atoms): 1,144 to 2,947 s each on 32 vCPUs (AMD EPYC 9755, Intel Xeon).", "a look for atoms to remove, on the learned potential PET-MAD-S (1.6): 26 s on 16 vCPUs (Intel Xeon).", "basin hopping on the learned potentials PET-MAD-XS and PET-MAD-S (1.6), 2 runs (84 atoms): 1,837 to 1,942 s each on 16 vCPUs (AMD EPYC, Intel Xeon).", "r²SCAN+rVV10 relaxations of a coverage's candidates in our DFT code, with other functionals' single points (84 atoms): 1,647 s on 16 vCPUs (AMD EPYC).", "relaxations with a learned potential, and not DFT, 2 runs (84 atoms): 1 s each on one shared H100."]}